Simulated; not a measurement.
{"film": "amorphous In–Ga–Zn oxide (In:Ga:Zn = 2:2:1)", "defect": "one added H", "method": "Plane-wave PAW DFT in VASP 6.6.1, with the potentials In_d, Ga_d_GW, Zn, O and H, at 450 eV, in a periodic amorphous cell of about 72 metal atoms, made self-consistent at the one k-point (¼, ¼, ¼). Each run begins with a rough one in PBEsol, which in a charged cell gives a BRMIX warning, as it starts from neutral atoms. Every run is a single point at a structure that r²SCAN relaxed in our DFT code, in a cell that a learned potential had quenched. A defect's structure is a minimum from a search about one site. It needn't be the lowest there, nor its charge the stable one. The cell has one defect for about 100 O, and a uniform background cancels any charge. Its O are matched to the perfect film's by the least movement, which also names any vacant site, and a distance from the defect is from the nearest of that site and its H. The O K edge is the absorption of X-rays by one O's 1s electron, in the dipole approximation, as the mean of three polarisations. The cell is made self-consistent, without spin, with a whole 1s electron or half of one taken from that O and from the cell, in the meta-GGA r²SCAN or LAK. With that density held, the empty levels are found at four special k-points. A line's energy is its level, plus the cost in total energy of the whole hole in the same functional, plus one constant for each method, which puts crystalline ZnO's highest peak at 537.6 eV, the median of seven published spectra, which span 1.1 eV. Lines are Gaussians, 1 eV wide at half height, and there are no vibrations or excitations of a second electron. Everything is for 528 to 548 eV. The edge is where the cross-section first reaches 0.25 Mb, the mean energy is weighted by it, and a peak is a maximum that stands out by 3% of the highest. An initial-state shift is the depth of r²SCAN's 1s level with no hole, less the mean in the perfect cell. For that, the levels of the half of the atoms that lie furthest from the defect are aligned with the perfect cell's. The O is the hydroxyl's, or at a vacancy the one within 4 Å whose level the vacancy changes most, up or down. It's compared with the O at the same site of the perfect film. A film's spectrum would be the mean over all its O. The initial-state shifts aren't corrected for the charged defect's periodic images or background. In, Ga and Zn count as bonded to O within 2.65, 2.35 and 2.5 Å, and to H within 2.45, 2.2 and 2.25, and H to O within 1.3.", "film's_making": "The film is modelled by 8 cubic, periodic and stoichiometric cells of 168 atoms, with no surface and no hydrogen of their own. A learned potential cooled each from a melt, at 10 K/ps from 1,900 to 700 K, at no pressure. r²SCAN relaxed the cells to zero pressure, though a cube keeps a shear stress of about 1 GPa, and aged them: it put a vacancy (neutral, and +2) or a proton at each O, or a hydride beside each metal atom, relaxed, undid that and relaxed again, and kept any form that was over 0.04 eV lower with no O–O or metal–metal bond. A wider search can still find lower ones. A sputtered or ALD film isn't made so, and its structure may differ.", "known_errors": "At three sites in r²SCAN with a whole hole, a 3×3×3 mesh in place of the four k-points changed the cross-section by 1% on average, and moved the edge and peaks by at most 0.1 eV, though a faint peak can come or go. No larger cell was tried, and no second code has repeated a spectrum.", "lab_check": "Six measured peaks of crystalline β-Ga₂O₃, In₂O₃ and Mg(OH)₂ were compared with our nearest ones. On the scale that we had fixed beforehand, from the highest peaks of ZnO and MgO, r²SCAN's with a whole hole were 1.0 eV off on average, or 30% of the peaks' spacing, which misses our bar of 15%. That matched different peaks of MgO, so after seeing the spectra we set the scale here on ZnO alone. On it the miss is 0.5 eV (15%) with a whole hole in either functional, which is no fresh test. Half a hole does as well on the oxides, but gives no separate first peak in the hydroxide. The heights weren't checked, and we found no measured spectrum of a film like these or of a defect.", "series": "O K edges: added H atoms in amorphous In–Ga–Zn oxide (In:Ga:Zn = 2:2:1)", "cell": {"name": "cell 8, site 84", "atoms_with_no_defect": "In28 Ga28 Zn14 O98", "side_Å": 12.98, "film's_density_g/cm³": 5.88}, "charge": "+1", "hydrogen_is": "a hydroxyl", "atoms_within_4_Å_of_the_defect_or_described_below,_by_their_numbers_in_this_cell,_xyz_in_Å": "H 168: 0.00 0.00 0.00; O 89: 0.22 0.92 -0.23; O 133: -1.00 -1.51 0.91; Zn 67: -0.18 1.72 1.65; O 84: -1.81 -0.52 -1.53; Zn 60: -1.33 1.49 -1.65; In 13: -0.69 -2.39 -0.97; In 26: 2.11 1.12 -1.24; In 16: -2.70 -0.26 0.54; O 79: 0.80 0.38 2.68; O 135: 2.91 -0.03 0.41; Ga 42: 2.10 -0.69 1.99; O 91: -2.09 1.56 1.57; O 106: 0.50 -1.85 -2.53; O 147: 0.65 1.18 -3.14; O 154: 1.64 -2.47 1.99; O 149: -3.32 1.48 -0.77; O 70: -1.21 3.47 -0.82; O 127: 1.64 3.27 -1.02; Ga 38: 0.18 -0.51 -3.76; In 4: -0.45 -3.16 2.14; O 96: 0.43 3.51 1.77", "O": "atom 89", "is": "a hydroxyl's O", "neighbours_(and_how_many_O_each_metal_has)": "Zn at 2.09 Å (4 O), In at 2.16 Å (6 O), Zn at 2.18 Å (6 O); H at 0.977 Å", "from_the_defect_Å": 0.98, "in_the_perfect_film": "Zn at 1.94 Å (4 O), Zn at 1.97 Å (5 O), In at 2.04 Å (6 O)", "moved_from_there_Å": 0.15, "initial-state_shift_in_r²SCAN_eV": 1.03, "of_which_the_change_from_the_perfect_film_eV": 1.75, "absorption_in_the_perfect_film": {"cross-section_in_Mb_at_every_0.5_eV_from_528_eV": {"r²SCAN, whole hole": "0.00 0.00 0.00 0.01 0.04 0.12 0.21 0.36 0.52 0.62 0.74 0.82 0.78 0.66 0.64 0.74 0.73 0.66 0.63 0.60 0.63 0.59 0.59 0.64 0.61 0.58 0.51 0.41 0.37 0.42 0.48 0.49 0.48 0.46 0.43 0.40 0.41 0.43 0.41 0.40 0.40", "r²SCAN, half a hole": "0.00 0.00 0.01 0.03 0.08 0.14 0.22 0.39 0.59 0.69 0.72 0.76 0.75 0.70 0.76 0.87 0.86 0.80 0.73 0.73 0.72 0.72 0.77 0.77 0.74 0.69 0.58 0.49 0.50 0.57 0.58 0.57 0.58 0.55 0.49 0.48 0.50 0.48 0.47 0.48 0.46", "LAK, whole hole": "0.00 0.00 0.00 0.02 0.06 0.13 0.23 0.37 0.52 0.63 0.75 0.80 0.75 0.62 0.62 0.72 0.68 0.63 0.60 0.60 0.63 0.58 0.59 0.61 0.58 0.54 0.46 0.39 0.37 0.42 0.46 0.47 0.46 0.45 0.43 0.40 0.42 0.42 0.40 0.39 0.38"}, "peaks_in_eV_(and_Mb)": {"r²SCAN, whole hole": "533.6 (0.82), 535.7 (0.76), 538.0 (0.63), 539.5 (0.64), 543.3 (0.49), 546.5 (0.43)", "r²SCAN, half a hole": "533.7 (0.77), 535.7 (0.88), 539.2 (0.78), 544.0 (0.58), 546.0 (0.50)", "LAK, whole hole": "533.5 (0.80), 535.6 (0.72), 537.9 (0.63), 539.4 (0.61), 543.3 (0.47)"}, "edge_eV": {"r²SCAN, whole hole": 531.15, "r²SCAN, half a hole": 531.1, "LAK, whole hole": 531.08}, "mean_energy_eV": {"r²SCAN, whole hole": 538.68, "r²SCAN, half a hole": 538.86, "LAK, whole hole": 538.63}}, "absorption_with_the_defect": {"cross-section_in_Mb_at_every_0.5_eV_from_528_eV": {"r²SCAN, whole hole": "0.00 0.00 0.00 0.00 0.00 0.00 0.00 0.00 0.02 0.08 0.17 0.29 0.46 0.66 0.87 1.07 1.11 1.17 1.13 0.93 0.86 0.82 0.90 0.95 0.83 0.77 0.73 0.69 0.69 0.60 0.48 0.37 0.31 0.32 0.36 0.39 0.36 0.34 0.36 0.37 0.35", "r²SCAN, half a hole": "0.00 0.00 0.00 0.00 0.00 0.00 0.00 0.01 0.04 0.09 0.15 0.27 0.44 0.55 0.62 0.69 0.77 0.92 0.99 0.97 0.92 0.87 1.01 1.16 1.15 1.08 1.01 1.04 1.01 0.86 0.65 0.49 0.45 0.47 0.50 0.46 0.42 0.44 0.45 0.42 0.41", "LAK, whole hole": "0.00 0.00 0.00 0.00 0.00 0.00 0.00 0.00 0.02 0.09 0.18 0.29 0.45 0.66 0.89 1.08 1.09 1.15 1.11 0.89 0.84 0.81 0.87 0.91 0.79 0.75 0.72 0.67 0.66 0.60 0.49 0.37 0.30 0.31 0.36 0.38 0.36 0.33 0.35 0.37 0.36"}, "peaks_in_eV_(and_Mb)": {"r²SCAN, whole hole": "536.7 (1.18), 539.3 (0.96), 545.4 (0.39)", "r²SCAN, half a hole": "537.0 (0.99), 539.6 (1.17), 541.6 (1.05), 545.0 (0.50)", "LAK, whole hole": "536.7 (1.17), 539.3 (0.92), 545.4 (0.38)"}, "edge_eV": {"r²SCAN, whole hole": 533.34, "r²SCAN, half a hole": 533.43, "LAK, whole hole": 533.33}, "mean_energy_eV": {"r²SCAN, whole hole": 539.37, "r²SCAN, half a hole": 540.06, "LAK, whole hole": 539.35}}, "change_from_the_perfect_film_eV": {"edge": {"r²SCAN, whole hole": 2.19, "r²SCAN, half a hole": 2.33, "LAK, whole hole": 2.25}, "mean energy": {"r²SCAN, whole hole": 0.7, "r²SCAN, half a hole": 1.2, "LAK, whole hole": 0.72}}, "run_times": ["r²SCAN ground state, with core levels and field gradients, in VASP, 2 runs (168 to 169 atoms): 729 to 912 s each on 16 vCPUs (AMD EPYC, Intel Xeon).", "r²SCAN single point with a core hole, and its absorption at that density, in VASP, 2 runs (168 to 169 atoms): 1,339 to 2,699 s each on 16 vCPUs (AMD EPYC, Intel Xeon).", "r²SCAN single point with half a core hole, and its absorption at that density, in VASP, 2 runs (168 to 169 atoms): 2,234 to 2,825 s each on 16 vCPUs (AMD EPYC).", "LAK single point with a core hole, and its absorption at that density, in VASP, 2 runs (168 to 169 atoms): 2,060 to 2,485 s each on 16 vCPUs (AMD EPYC).", "LAK ground state, with core levels and field gradients, in VASP, 2 runs (168 to 169 atoms): 610 to 891 s each on 16 vCPUs (AMD EPYC)."]}